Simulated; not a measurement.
{"formula": "YMg2Pd4Sn", "space_group": "R-3m", "property": "Mössbauer parameters", "of": {"nucleus": "119Sn"}, "method": {"name": "r²SCAN", "program": "dft", "known_error": "In our tests its isomer shifts missed 27 measured ones by 0.12 mm/s on average, and its splittings were typically a quarter off, and too large for tin(II)."}, "notes": ["The parameters are for atoms at rest. Velocities are for the γ ray of 23.87 keV. The splitting has the sign of eQVzz, for the excited level's tabulated quadrupole moment Q of −132 mb (Stone, IAEA, INDC(NDS)-0833, 2021).", "The isomer shift is against CaSnO₃ or SnO₂, from the density at the nucleus by a straight line that is fitted to the measured shifts of 27 sites. How well it ranks similar crystals hasn't been tested.", "Spin–orbit coupling is left out, which can move the gradients at and beside Sn. In our tests it moved some heavy elements' by next to nothing, and Bi's in Bi₂Se₃ by over half."], "structure": {"cell": {"a": 4.672, "c": 22.532}, "sites": [["Y", "3a", 0, 0, 0], ["Mg", "6c", 0, 0, 0.2485], ["Pd", "6c", 0, 0, 0.1277], ["Pd", "6c", 0, 0, 0.3799], ["Sn", "3b", 0, 0, 0.5]], "relaxed_in": "r²SCAN", "starting_structure": "a calculated one from the Alexandria database"}, "values": {"sites": {"Sn": {"isomer_shift_mm_per_s": 1.39, "quadrupole_splitting_mm_per_s": 0.36, "Vzz_1e21_V_per_m2": -4.35, "asymmetry": 0, "Vzz_axis": "along c (towards a neighbouring Pd)"}}}, "ground_state": {"method": "r²SCAN", "program": "dft", "energy_above_hull_meV_per_atom": 88, "magnetic_order": "none"}, "notes_on_the_results": {"notes": ["By Löwdin's projections, Sn's valence shell holds 1.41 s and 3.30 p electrons, of which the p orbital along the axis of Vzz holds 1.10 electrons, and the two across it 1.10 each on average. These counts move charge from anions to cations, so they compare only between sites with like neighbours, and to about 0.03 electron. In our tests an imbalance of under 0.2 electron followed the gradient poorly. In a few test crystals an s electron was worth about +3.6 mm/s of shift, and a p electron −0.4."]}, "run_times": {"this_property": ["r²SCAN single point with electric field gradients (8 atoms, 2,916 k-points): 14 s on 16 vCPUs (AMD EPYC).", "r²SCAN single point with electric field gradients (8 atoms, 1,372 k-points): 26 s on 4 vCPUs (AMD EPYC).", "r²SCAN single point (8 atoms, 784 k-points): 24 s on 4 vCPUs (AMD EPYC).", "Together these used 7.1 vCPU-minutes."]}}